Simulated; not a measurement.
{"reaction": "SbBr3 → SbBr2 + Br", "what": "Loss of Br from antimony tribromide as a radical, in the gas", "about": "Each species is calculated as one uncharged molecule in vacuum, in its lowest form found, whatever its form in a real solid, liquid or vapour. Molecules are chosen to fill series, and some have never been made.", "series": ["Loss of Br from MBr3 as a radical, in the gas", "Loss of X from SbX3 as a radical, in the gas", "Loss of Br from SbBrZ2 as a radical, in the gas", "Loss of Br from SbBrₙ as a radical, in the gas"], "method": {"program": "The DFT code, in Gaussian basis sets, with all electrons and scalar relativity (X2C).", "structures": "Shapes, conformers and spins were searched with the learned potential OrbMol-v2. The lowest few of each spin were then relaxed in PBE0-D3(BJ), which also gave the harmonic vibrations. That used x2c-TZVPPall on C and H, and the energies' basis on other atoms.", "energies": "Single points on those structures, each with a search for lower electronic states, in x2c-TZVPPall (quadruple zeta from K on) with added diffuse functions, and with no counterpoise correction. Open shells are unrestricted, and so is a singlet where that lowers it. Each species has the spin that is lowest in ωB97M-V, which is the main method. ωB97M(2) is a double hybrid.", "CCSD(T)": "On restricted Hartree–Fock orbitals, in x2c-TZVPPall, plus MP2's change on going to x2c-QZVPPall with added diffuse functions. Hf to Hg instead have cc-pwCVTZ-PP and cc-pwCVQZ-PP, with core potentials. The valence is correlated, with any shells just under it, and the rest is frozen. It isn't extrapolated to a complete basis.", "thermal_terms": "An ideal gas at 1 bar, of rigid rotors with PBE0-D3(BJ)'s unscaled harmonic vibrations. The entropy of modes under about 100 cm⁻¹ is damped by Grimme's formula. Only one conformer counts, so entropies and free energies of floppy molecules are rough. All the methods share these terms, and the spin–orbit shift.", "charges_and_bond_orders": "Intrinsic charges and spin populations come from the DFT code's own form of intrinsic atomic orbitals, and bond orders are Wiberg–Mayer indices in similar orbitals.", "spin_orbit_coupling": "Its shift is that of self-consistent two-component PBE0, in a triple-zeta basis with spin–orbit core potentials on heavy atoms. A light degenerate radical has its first-order lowering instead, and a free F, Cl or Br atom has its hydride's shift plus that lowering (an atom's from the DFT code's built-in PBE atom)."}, "check_against_measurements": "On 36 measured main-group bond enthalpies (nearly all to H, halogens or alkyls, and none of them to Ga or In), ωB97M-V is off by a mean of 10 kJ/mol (3.1%), and passes the marks that were set beforehand. Its changes between like molecules are 18% off, and 40 of the 40 clear ones have the right sign. The other methods' mean errors are PBE0-D3(BJ) 4.7% on 39, r²SCAN-D4 5.4% on 39, ωB97M(2) 3.3%, CCSD(T) 3.3% on 38. Cases that the two ωB97M functionals were probably fitted to don't count for those.", "check_of_the_search": "Of 139 random reactions that were searched again, with 2.5 times the effort and other random starts, 0 of 263 species and 2 of 32 saddles came out over 4 kJ/mol lower. The largest fall in a barrier was 41 kJ/mol (13%). The reaction enthalpies moved by a mean of 0.1 kJ/mol (0.04%). That leaves out 1 whose repeat hadn't ended.", "products_less_reactants": {"enthalpy_at_298_K_kJ_per_mol": {"ωB97M-V": 255.3, "PBE0-D3(BJ)": 269.2, "r²SCAN-D4": 271.1, "ωB97M(2)": 268.0, "CCSD(T)": 263.1}, "agreement": "The 5 values agree on its sign. They span 16 kJ/mol, or 6% of ωB97M-V's.", "its_parts_kJ_per_mol": {"ωB97M-V electronic energy": 273.5, "spin–orbit shift": -16.6, "PBE0-D3(BJ) zero-point energy": -2.5, "heating to 298 K": 0.9}, "PBE0-D3(BJ)_entropy_at_298_K_J_per_mol_K": 138, "ωB97M-V_Gibbs_energy_at_1_bar_kJ_per_mol": {"298 K": 214, "500 K": 185, "700 K": 156}, "D3(BJ)_dispersion's_part_of_PBE0's_value_kJ_per_mol": 8.4}, "the_broken_bond_in_PBE0-D3(BJ)": {"ligand": "Br", "distances_Å": {"Sb–Br": 2.494}, "bond_order": 0.91, "relaxed_force_constant_N_per_m": 179, "ligand's_intrinsic_charge_e": -0.29, "ligand's_Bader_charge_e": -0.45, "electronic_energy_to_part_the_unrelaxed_fragments_kJ_per_mol": 287, "their_relaxation_afterwards_kJ_per_mol": {"the rest": 0, "the ligand": 0}}, "ceilings_on_the_rate": {"method": "A rough ceiling, as no path was searched: the equilibrium constant, times the rate at which the two products would rejoin if every collision of hard spheres 5 Å across did so, and at most kT/h. A barrier to rejoining, a change of spin or the need to line up makes the real rate lower, perhaps by powers of ten. It's the forward rate alone, in the high-pressure limit, so a small molecule at a reactor's pressure can be far slower, and a surface far faster. The rates aren't checked against measurements, and an error of 10 kJ/mol changes one 8-fold at 300 °C. The methods share their entropies, whose error can be tenfold too, and isn't in the spread.", "200 °C": {"log10_of_the_rate_per_s": {"ωB97M-V": -11.2, "PBE0-D3(BJ)": -12.7, "r²SCAN-D4": -12.9, "ωB97M(2)": -12.6, "CCSD(T)": -12.0}, "spread_across_methods_in_powers_of_ten": 1.7, "in_ωB97M-V": {"set_by": "the products' parting", "ΔH_kJ_per_mol": 255, "log10_of_the_prefactor_of_exp(−ΔH/RT)_per_s": 17.0}}, "300 °C": {"log10_of_the_rate_per_s": {"ωB97M-V": -6.2, "PBE0-D3(BJ)": -7.5, "r²SCAN-D4": -7.7, "ωB97M(2)": -7.4, "CCSD(T)": -7.0}, "spread_across_methods_in_powers_of_ten": 1.4, "in_ωB97M-V": {"set_by": "the products' parting", "ΔH_kJ_per_mol": 254, "log10_of_the_prefactor_of_exp(−ΔH/RT)_per_s": 16.9}}, "400 °C": {"log10_of_the_rate_per_s": {"ωB97M-V": -2.8, "PBE0-D3(BJ)": -3.9, "r²SCAN-D4": -4.0, "ωB97M(2)": -3.8, "CCSD(T)": -3.4}, "spread_across_methods_in_powers_of_ten": 1.2, "in_ωB97M-V": {"set_by": "the products' parting", "ΔH_kJ_per_mol": 254, "log10_of_the_prefactor_of_exp(−ΔH/RT)_per_s": 16.9}}}, "species": [{"species": "SbBr3", "name": "antimony tribromide", "formula": "Br3Sb", "spin": "singlet", "starts_relaxed": {"by the learned potential": 16, "by DFT, until clearly higher": 3}, "in_PBE0-D3(BJ)": {"bonds_to_the_centre": [{"ligand": "Br", "count": 3, "distances_Å": {"Sb–Br": 2.493}, "bond_order": 0.91, "relaxed_force_constant_N_per_m": 179, "ligand's_intrinsic_charge_e": -0.29}], "angles_degrees": {"Br–Sb–Br": [98]}, "centre's_charge_e": {"intrinsic": 0.87, "Bader": 1.36}, "dipole_moment_D": 2.07, "highest_filled_level_eV": -8.09, "orbital_gap_eV": 5.92, "zero_point_energy_kJ_per_mol": 6.1, "entropy_at_298_K_J_per_mol_K": 368, "strongest_harmonic_infrared_bands_[cm⁻¹,km/mol]": [[251, 91], [259, 9]], "atoms_Å": "Sb 0.000 0.000 0.000; Br 2.048 -1.211 -0.745; Br 1.031 2.230 0.425; Br -0.075 -0.822 2.353"}}, {"species": "SbBr2", "name": "antimony dibromide", "formula": "Br2Sb", "spin": "doublet", "⟨S²⟩_in_ωB97M-V": 0.754, "starts_relaxed": {"by the learned potential": 8, "by DFT, until clearly higher": 3}, "in_PBE0-D3(BJ)": {"bonds_to_the_centre": [{"ligand": "Br", "count": 2, "distances_Å": {"Sb–Br": 2.489}, "bond_order": 1.0, "relaxed_force_constant_N_per_m": 186, "ligand's_intrinsic_charge_e": -0.28}], "angles_degrees": {"Br–Sb–Br": [99]}, "centre's_charge_e": {"intrinsic": 0.55, "Bader": 0.92}, "centre's_intrinsic_spin_population": 0.89, "dipole_moment_D": 2.07, "highest_filled_level_eV": -6.27, "orbital_gap_eV": 2.88, "zero_point_energy_kJ_per_mol": 3.6, "entropy_at_298_K_J_per_mol_K": 331, "strongest_harmonic_infrared_bands_[cm⁻¹,km/mol]": [[255, 58]], "atoms_Å": "Sb 0.000 0.000 0.000; Br -0.720 -0.415 2.346; Br 2.059 -1.398 -0.049"}}, {"species": "Br", "name": "bromine atom", "formula": "Br", "smiles": "[Br]", "spin": "doublet", "⟨S²⟩_in_ωB97M-V": 0.752}], "run_times": ["search over shapes, conformers and spins, with the learned potential OrbMol-v2, 2 runs (3 to 4 atoms): 17 to 20 s each on 4 vCPUs (AMD EPYC).", "PBE0-D3(BJ) relaxations and vibrations, in the DFT code, 3 runs (1 to 4 atoms): 7 to 466 s each on 4 vCPUs (AMD EPYC, Intel Xeon).", "single points in four functionals, with PBE0's charges and bond orders, in the DFT code, 3 runs (1 to 4 atoms): 12 to 93 s each on 4 vCPUs (AMD EPYC, Intel Xeon).", "PBE0 single points without and with spin–orbit coupling, in the DFT code, 3 runs (2 to 4 atoms): 3 to 25 s each on 4 vCPUs (AMD EPYC).", "CCSD(T) in a triple-zeta basis, and MP2 in a quadruple-zeta one, in the DFT code (4 atoms): 28 s on 16 vCPUs (AMD EPYC).", "CCSD(T) in a triple-zeta basis, and MP2 in a quadruple-zeta one, in the DFT code (3 atoms): 41 s on 8 vCPUs (AMD EPYC).", "CCSD(T) in a triple-zeta basis, and MP2 in a quadruple-zeta one, in the DFT code (1 atoms): 4 s on 4 vCPUs (AMD EPYC).", "PBE0-D3(BJ) single points of the two unrelaxed fragments, in the DFT code (3 atoms): 7 s on 4 vCPUs (AMD EPYC)."]}